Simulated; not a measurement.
{"formula": "BaTiO3", "space_group": "R3m", "property": "a dopant's or impurity's charge states, levels and formation energy", "of": {"defect": "interstitial F"}, "series": ["Guests between the atoms in BaTiO3 (R3m)", "F between the atoms in different crystals"], "results": {"r²SCAN": {"method": {"name": "r²SCAN supercell at one k-point, searched from several starting structures in PBEsol, corrected for its size, and set against HSE06's band edges, with the energies of the states that are stable or nearly so from a larger supercell of 130 atoms", "program": "VASP 6.6.1 for the supercells and the alignment of the band edges, and our DFT code for the host's permittivities, gap in HSE06 and competing phases, with our own scripts for the search, the relaxations and the size correction", "known_error": "As it's run here, against 10 measured levels of interstitials (all in Si or Ge), this method was 0.08 eV off on average, or 7% of the gap (18% at worst), where guessing mid-gap is 27% off. Any that it didn't find in the gap (2) count as at its edge. That passed our mark. The tests of the method as it's run here weren't blind: the calculation, and our rules for which values count, were refined after results on those cases had been seen, though nothing was fitted to them. Formation energies were checked only for 8 interstitial 3d metals in Si, and were 0.43 eV (16%) from measured ones on average, and mostly too low.", "formation_energies": "They are VASP's, all lowered by 0.17 eV, which is our DFT code's difference from it on single points at a charge of +1, each with its own elements. That is because VASP's PAW files here are lighter."}, "values": {"host_band_gap_in_HSE06_eV": 3.96, "stable_charges": [2, 1, -1], "transition_levels": [{"charges": "+2/+1", "above_valence_band_eV": 0.86, "below_conduction_band_eV": 3.1}, {"charges": "+1/-1", "above_valence_band_eV": 2.65, "below_conduction_band_eV": 1.3}], "formation_energy_with_fermi_level_at_valence_band_top_eV": {"+2": -0.01, "+1": 0.85, "0": 4.13, "-1": 6.16}, "formation_energy_with_fermi_level_in_mid_gap_eV": 2.83, "growth_for_these_energies": {"favours_the_defect": "most", "chemical_potentials_from_elements_at_0_K_eV": {"F": -3.37}, "in_equilibrium_with": ["O₂ gas at 1000 K and 1 bar", "solid Ba₄Ti₁₃O₃₀ from the Materials Project", "solid BaF₂ from the Materials Project"]}, "unpaired_electrons": {"+2": 1, "+1": 0, "-1": 0}}, "bader_charges": {"method": "Bader's partition of r²SCAN's density in our DFT code, on VASP's structures and spins, in units of e. They are usually much smaller than formal charges.", "by_the_cell's_charge": {"+2": {"guest": -0.81, "nearest_neighbours": [{"element": "Ba", "count": 3, "mean_charge": 1.6, "in_the_perfect_crystal": 1.58}, {"element": "Ti", "count": 2, "mean_charge": 2.29, "in_the_perfect_crystal": 2.3}, {"element": "O", "count": 1, "mean_charge": -0.47, "in_the_perfect_crystal": -1.29}]}, "+1": {"guest": -0.81, "nearest_neighbours": [{"element": "Ba", "count": 2, "mean_charge": 1.59, "in_the_perfect_crystal": 1.58}, {"element": "Ti", "count": 2, "mean_charge": 2.29, "in_the_perfect_crystal": 2.3}, {"element": "O", "count": 1, "mean_charge": -0.65, "in_the_perfect_crystal": -1.29}]}, "−1": {"guest": -0.78, "nearest_neighbours": [{"element": "Ba", "count": 2, "mean_charge": 1.57, "in_the_perfect_crystal": 1.58}, {"element": "Ti", "count": 2, "mean_charge": 2.3, "in_the_perfect_crystal": 2.3}, {"element": "O", "count": 3, "mean_charge": -1.21, "in_the_perfect_crystal": -1.29}]}}}, "second_code": {"method": "Our DFT code repeated the stable states in r²SCAN as single points on VASP's structures and spins, with its own PAW files and its own energies of the elements. It then searched each for a lower electronic state, with the spin free and the atoms held. The structures, the band edges, any change in a larger supercell and any hydrogen-like estimate are taken from the first calculation, so those aren't checked.", "levels_above_valence_band": {"(+2/+1)": {"VASP_eV": 0.86, "dft_eV": 0.9, "difference_as_percent_of_the_gap": 0.9}, "(+1/−1)": {"VASP_eV": 2.65, "dft_eV": 2.67, "difference_as_percent_of_the_gap": 0.3}}, "formation_energy_from_the_elements_in_mid_gap": {"dft_eV": -0.54, "difference_as_percent": -45.5}, "search_by_charge": {"+2": "It found no state more than 0.05 eV lower.", "+1": "It found no state more than 0.05 eV lower.", "−1": "It found no state more than 0.05 eV lower."}}, "g0w0": {"method": "Our DFT code ran G₀W₀ from r²SCAN, without spin–orbit coupling, on the host's own cell, with a k-mesh of 4×4×4, and on the defect's closed shells, with the supercell's 60 sites and one k-point. A closed shell's quasiparticle gives the level with the atoms held, and our own code corrects that for the cell's size, taking its charge as a point. VASP's energy of the relaxation that follows is added where an electron leaves, and subtracted where one arrives. A level that takes several electrons at once is the mean of its steps. These levels weren't converged in the cell's size or checked against measurements, and a d or f level can depend strongly on the functional from which G₀W₀ starts.", "host's_gap_eV": 4.08, "levels": {"(+2/+1)": {"r²SCAN's_level_as_percent_of_HSE06's_gap": 22, "no_value_in_G₀W₀": "Some of the charge went to a band."}}}}, "HSE06": {"method": {"name": "HSE06 supercell at one k-point, with the atoms relaxed from where r²SCAN left them after a search in PBEsol, and corrected for its size, with r²SCAN's changes of energy in a larger supercell of 130 atoms", "program": "Our DFT code, after the semilocal runs in VASP 6.6.1, with our own scripts for the search, the relaxations and the size correction", "known_error": "As it's run here, against 9 measured levels of interstitials (all in Si or Ge), this method was 0.13 eV off on average, or 12% of the gap (28% at worst), where guessing mid-gap is 26% off. Any that it didn't find in the gap (2) count as at its edge. That missed our pass mark, since it lacked over a fifth of the levels. It gave no value for 1 more. The tests of the method as it's run here weren't blind: the calculation, and our rules for which values count, were refined after results on those cases had been seen, though nothing was fitted to them."}, "values": {"host_band_gap_eV": 4.16, "stable_charges": [2, 1, -1], "further_charges_may_be_stable": true, "transition_levels": [{"charges": "+2/+1", "above_valence_band_eV": 0.85, "below_conduction_band_eV": 3.31}, {"charges": "+1/-1", "above_valence_band_eV": 2.78, "below_conduction_band_eV": 1.38}]}}, "DD-RSH-CAM": {"method": {"name": "DD-RSH-CAM supercell at one k-point, with the atoms relaxed from where r²SCAN left them after a search in PBEsol, and corrected for its size, with r²SCAN's changes of energy in a larger supercell of 130 atoms", "program": "Our DFT code, after the semilocal runs in VASP 6.6.1, with our own scripts for the search, the relaxations and the size correction", "known_error": "As it's run here, against 9 measured levels of interstitials (all in Si or Ge), this method was 0.23 eV off on average, or 20% of the gap (54% at worst), and mostly too high, where guessing mid-gap is 26% off. Any that it didn't find in the gap (2) count as at its edge. That missed our pass mark, since it lacked over a fifth of the levels. It gave no value for 1 more. The tests of the method as it's run here weren't blind: the calculation, and our rules for which values count, were refined after results on those cases had been seen, though nothing was fitted to them."}, "values": {"host_band_gap_eV": 5.19, "stable_charges": [2, 1, -1], "further_charges_may_be_stable": true, "transition_levels": [{"charges": "+2/+1", "above_valence_band_eV": 1.48, "below_conduction_band_eV": 3.71}, {"charges": "+1/-1", "above_valence_band_eV": 3.45, "below_conduction_band_eV": 1.74}]}}}, "formation_energy_from_the_elements_in_mid_gap": {"about": "The guest comes from its element at 0 K, and any atom that it replaces returns to its own, so no compound limits their chemical potentials. The Fermi level is in the middle of HSE06's gap, and each method has its own lowest charge there. The elements have r²SCAN's structures and magnetic orders in each method, but for weak moments and moves worth under 0.05 eV, and any change that r²SCAN found in a larger supercell is added in each. Unless it's noted otherwise, the r²SCAN and rev-vdW-DF2 values are VASP's, shifted by our DFT code's difference from it on single points in r²SCAN. The HSE06 value comes from the same code and supercells as its levels, with no dispersion forces. The rev-vdW-DF2 value comes from single points in VASP on r²SCAN's structures and spins, at each charge within 0.5 eV of the lowest in r²SCAN. HSE06's and rev-vdW-DF2's formation energies haven't been checked against measurements.", "r²SCAN": {"program": "VASP, shifted towards our DFT code", "charge": 1, "energy_eV": -0.54}, "HSE06": {"program": "our DFT code", "charge": 1, "energy_eV": -0.47, "by_charge_with_fermi_level_at_valence_band_top_eV": {"+2": -3.41, "+1": -2.55, "−1": 3.0}}, "rev-vdW-DF2": {"program": "VASP, shifted towards our DFT code", "charge": 1, "energy_eV": -0.45}, "agreement": {"on_the_sign": "they agree", "spread_eV": 0.09, "spread_as_percent_of_the_mean_size": 18}}, "explaining_quantities": {"about": "These are for the first supercell, and the charges that came out stable, except those whose energy is only an estimate. Each functional relaxes from the last one's structure, and stops once it's predicted to gain under 8 meV more (16 in r²SCAN, after its first step), so distances may be a few hundredths of an Å off its own minimum, or still the last one's. One k-point can split bonds that should be equal, by as much as 6% for a soft centre in a narrow gap, and so a splitting of that size doesn't show a real distortion. A guest's move off its site may be false too. Orbitals are Kohn–Sham ones at the supercell's one k-point, which misses the band edges, and count from that functional's own valence-band top with no correction for the cell's charge, so they aren't transition levels. The nearest atoms needn't all be bonded.", "host_band_edges_on_r²SCAN's_structure_with_the_mean_potentials_aligned": {"r²SCAN": {"valence_band_top_eV": 0.0, "conduction_band_bottom_eV": 2.83}, "HSE06": {"valence_band_top_eV": -0.73, "conduction_band_bottom_eV": 3.23}}, "host_static_permittivity_in_r²SCAN_principal_values": [23.8, 46.5, 46.5], "r²SCAN": {"moments_and_shares": "within VASP's atomic spheres", "by_charge": {"+2": {"nearest_atoms_Å": {"Ti": [2.08, 2.33], "O": [2.3, 2.65]}, "largest_move_of_a_host_atom_Å": 2.06, "the_cell's_moment_μB": 1, "moment_on_the_guest_μB": 0.0, "highest_filled_orbital": {"eV": -0.15, "percent_on_the_guest": 0}, "lowest_empty_orbital": {"eV": 0.55, "percent_on_the_guest": 0}}, "+1": {"nearest_atoms_Å": {"Ti": [2.08, 2.33], "O": [2.23, 2.61]}, "largest_move_of_a_host_atom_Å": 1.91, "the_cell's_moment_μB": 0, "highest_filled_orbital": {"eV": 0.09, "percent_on_the_guest": 0}, "lowest_empty_orbital": {"eV": 2.81, "percent_on_the_guest": 0}}, "-1": {"nearest_atoms_Å": {"O": [2.11, 2.36, 2.36], "Ti": [2.15, 2.16], "Ba": [2.41, 2.43]}, "largest_move_of_a_host_atom_Å": 0.99, "the_cell's_moment_μB": 0, "highest_filled_orbital": {"eV": 0.03, "percent_on_the_guest": 7}, "lowest_empty_orbital": {"eV": 2.77, "percent_on_the_guest": 0}}}}, "HSE06": {"moments_and_shares": "Hirshfeld's and Voronoi's, in our DFT code", "by_charge": {"+3": {"is_settled": false, "nearest_atoms_Å": {"Ti": [2.04, 2.51], "O": [2.32], "Ba": [2.62]}, "largest_move_of_a_host_atom_Å": 1.97, "the_cell's_moment_μB": 0, "highest_filled_orbital": {"eV": -0.22, "percent_on_the_guest": 0}, "lowest_empty_orbital": {"eV": 4.17, "percent_on_the_guest": 0}}, "+2": {"nearest_atoms_Å": {"Ti": [2.1, 2.33], "O": [2.33, 2.67]}, "largest_move_of_a_host_atom_Å": 2.07, "the_cell's_moment_μB": 1, "moment_on_the_guest_μB": 0.0, "highest_filled_orbital": {"eV": -0.19, "percent_on_the_guest": 0}, "lowest_empty_orbital": {"eV": 2.01, "percent_on_the_guest": 0}}, "+1": {"nearest_atoms_Å": {"Ti": [2.08, 2.36], "O": [2.26, 2.62]}, "largest_move_of_a_host_atom_Å": 1.91, "the_cell's_moment_μB": 0, "highest_filled_orbital": {"eV": 0.14, "percent_on_the_guest": 0}, "lowest_empty_orbital": {"eV": 4.23, "percent_on_the_guest": 0}}, "-1": {"nearest_atoms_Å": {"Ti": [2.13, 2.24], "O": [2.14, 2.4, 2.42], "Ba": [2.39, 2.42]}, "largest_move_of_a_host_atom_Å": 1.05, "the_cell's_moment_μB": 0, "highest_filled_orbital": {"eV": -0.1, "percent_on_the_guest": 4}, "lowest_empty_orbital": {"eV": 4.22, "percent_on_the_guest": 0}}}}, "DD-RSH-CAM": {"moments_and_shares": "Hirshfeld's and Voronoi's, in our DFT code", "by_charge": {"+3": {"is_settled": false, "nearest_atoms_Å": {"Ti": [2.01, 2.58], "O": [2.32, 2.62]}, "largest_move_of_a_host_atom_Å": 1.96, "the_cell's_moment_μB": 0, "highest_filled_orbital": {"eV": -0.22, "percent_on_the_guest": 0}, "lowest_empty_orbital": {"eV": 5.22, "percent_on_the_guest": 0}}, "+2": {"nearest_atoms_Å": {"Ti": [2.09, 2.36], "O": [2.32, 2.67]}, "largest_move_of_a_host_atom_Å": 2.06, "the_cell's_moment_μB": 1, "moment_on_the_guest_μB": 0.0, "highest_filled_orbital": {"eV": -0.2, "percent_on_the_guest": 0}, "lowest_empty_orbital": {"eV": 3.24, "percent_on_the_guest": 0}}, "+1": {"nearest_atoms_Å": {"Ti": [2.05, 2.4], "O": [2.27, 2.62]}, "largest_move_of_a_host_atom_Å": 1.92, "the_cell's_moment_μB": 0, "highest_filled_orbital": {"eV": 0.13, "percent_on_the_guest": 0}, "lowest_empty_orbital": {"eV": 5.26, "percent_on_the_guest": 0}}, "-1": {"nearest_atoms_Å": {"Ti": [2.1, 2.26], "O": [2.14, 2.41, 2.44], "Ba": [2.39, 2.42]}, "largest_move_of_a_host_atom_Å": 1.08, "the_cell's_moment_μB": 0, "highest_filled_orbital": {"eV": -0.16, "percent_on_the_guest": 2}, "lowest_empty_orbital": {"eV": 5.27, "percent_on_the_guest": 0}}}}}, "structure": {"host": {"relaxed_in": "r²SCAN", "relaxed_by": "our DFT code", "cell": {"a": 5.68, "c": 6.994}, "sites": [["Ba", "3a", 0, 0, 0], ["Ti", "3a", 0, 0, 0.4865], ["O", "9b", 0.1634, 0.8366, 0.3496]], "starting_structure": "a measured one from the Crystallography Open Database"}, "defect_in_r²SCAN": {"supercell_vectors_Å": [[-5.68, 6.558, -4.663], [2.84, 8.198, 4.663], [5.68, 6.558, -4.663]], "the_16_nearest_atoms_from_the_guest_by_charge_Å": {"+2": [["Ti", 0.12, 1.52, -1.42], ["O", 1.08, -2.01, -0.25], ["Ti", -0.06, -1.88, 1.36], ["O", -1.29, 2.32, -0.06], ["Ba", 0.12, 1.5, 2.23], ["Ba", -2.72, -0.18, -0.12], ["O", -1.26, 0.67, -2.37], ["O", 1.57, 2.29, -0.04], ["O", -1.33, -0.98, 2.31], ["O", 1.5, 0.64, -2.33], ["O", 1.51, -1.01, 2.25], ["O", -1.29, -2.6, 0.01], ["Ba", 2.99, -0.15, -0.11], ["Ba", 0.05, -1.8, -2.59], ["O", 1.89, -3.05, 0.06], ["O", -2.7, 1.42, 2.28]], "+1": [["Ti", 0.19, 1.49, -1.43], ["O", 1.25, -1.83, -0.24], ["Ti", 0.02, -1.99, 1.21], ["O", -1.24, 2.3, -0.08], ["Ba", 0.2, 1.44, 2.22], ["Ba", -2.67, -0.23, -0.14], ["O", -1.19, 0.62, -2.39], ["O", -1.22, -1.04, 2.26], ["O", 1.63, 2.25, -0.06], ["O", 1.57, 0.6, -2.34], ["O", -1.24, -2.69, 0.0], ["O", 1.61, -1.05, 2.3], ["Ba", 3.11, -0.15, -0.11], ["Ba", 0.14, -1.87, -2.54], ["O", 1.79, -3.14, 0.01], ["O", -2.62, 1.37, 2.26]], "-1": [["O", 1.46, -0.89, -1.24], ["Ti", 2.12, 0.2, 0.24], ["Ti", -0.36, -1.21, -1.75], ["O", -2.2, -0.53, -0.69], ["O", 0.82, 1.25, 1.84], ["Ba", -0.72, -1.4, 1.82], ["Ba", -0.73, 2.19, -0.74], ["O", -2.03, 1.16, 1.69], ["O", 2.11, 1.86, -0.64], ["O", -0.55, 0.28, -2.86], ["O", 2.11, -1.31, 1.59], ["O", -0.56, -2.88, -0.6], ["Ti", -0.63, 1.95, 2.67], ["Ti", -3.46, 0.31, 0.36], ["O", 3.75, -0.43, -0.57], ["O", 0.69, -2.24, -3.1]]}}}, "notes": {"on all the methods": ["Charges from +3 to −1 were calculated, in a supercell of 60 atoms whose images lie 9.8 Å apart. There, at one mean-value k-point, away from Γ, VASP relaxed 68 defect structures with PBEsol, and then, with r²SCAN, the best at each charge that the defect held. A relaxation stops, often at its first step in the second functional, once it is predicted to gain under 4 meV more in the first or 8 meV in the second (16 after its first step), and that gain is counted. One that runs out of steps may have up to 50 meV left. The size correction (after Kumagai and Oba) uses a static permittivity of 24 to 47 by axis. Of the structures in PBEsol, 36 began from random places, at charges of +2, +1 and −1. Where PBEsol left other forms near the best there, the lowest few were relaxed in r²SCAN too. Last, six in PBEsol began from the best structure of a nearby charge. That stage found no clearly lower state that is counted. Since the first supercell's size can decide between close structures, one more of them, at a charge of −1, was relaxed in r²SCAN in a larger one too. No clearly lower state came of that.", "Only its likeliest places and some random ones were calculated, so a lower one may have been missed.", "A guest that takes a host atom's site, and leaves that atom between the others, can count as this defect too, but the search often misses such forms. The values aren't compared with those of the two as separate defects, which may cost less.", "Only the nearest neighbours are listed, so longer bonds may be left out.", "Every value leaves out spin–orbit coupling, which in r²SCAN hardly changes the host's gap.", "The host was relaxed with its symmetry kept. On a coarser k-mesh that both codes took, VASP's gap with the supercell's PAW files differs from our DFT code's in HSE06 by −0.079 eV (−2.0%), and in DD-RSH-CAM by −0.089 eV (−1.8%). The conduction-band bottom is set by our DFT code's gap, so depths below it from VASP's cells would change by as much against VASP's own.", "DD-RSH-CAM's share of exact exchange comes from the electronic permittivity in r²SCAN, and wasn't made self-consistent. Fitted to the screening in the random-phase approximation on r²SCAN's bands, its inverse range is 1.46 Å⁻¹.", "The search can still miss a lower structure. In 91 settled defects of a random sample, twelve further random starting structures at each charge that they held lowered the least energy at some Fermi level by over 0.1 eV in 11, in r²SCAN's first supercell. The median of those falls was 0.4 eV (17% of the gap), and the largest 1.9 eV. Counting unstable charges too, 27 of 424 states fell by over 0.1 eV. This record's values include no such further random structures.", "To scale any error here, 0.1 eV is 2.5% of this crystal's gap in HSE06. The tests and other runs of ours that the methods' notes cite mostly used earlier builds of the programs."], "on r²SCAN": ["Aligned by the mean electrostatic potential, HSE06's valence-band top lies 0.73 eV below r²SCAN's, and its conduction-band bottom 0.41 eV above r²SCAN's, whose gap is 2.83 eV with the supercell's settings. Unless it is said below, a deep level stays put while those edges move, so its depth changes by that edge's shift.", "With r²SCAN, VASP also relaxed the states that are stable or nearly so in a larger supercell, of 130 atoms whose images lie 12.7 Å apart, and corrected them likewise. That changed their energies by +0.02 eV at +2, −0.05 eV at +1, +0.02 eV at 0 and +0.08 eV at −1. The results include those changes, while the structures are the first cell's. Any other charge takes the change of the nearest one that was repeated. Counting from the valence-band top, the first cell alone gave (+2/+1) at 0.93 eV; (+1/−1) at 2.59 eV.", "The level (+1/−1) takes more than one electron at once (negative U), and there the charge 0 lies 0.63 eV higher.", "At a charge of −1, it has 3 O at 2.11 to 2.36 Å, 2 Ti at 2.15 Å and 2 Ba at 2.42 Å, and one O atom has moved 1.0 Å away from it. At a charge of +1, it has 2 Ti at 2.08 to 2.33 Å, 1 O at 2.23 Å and 2 Ba at 2.65 to 2.68 Å, and one O atom has moved 1.9 Å away from it, and two O have formed a bond of 1.44 Å. At a charge of +2, with one unpaired electron and 76% of the atoms' spin on three O, it has 2 Ti at 2.08 to 2.33 Å, 1 O at 2.30 Å and 3 Ba at 2.69 to 2.99 Å, and one O atom has moved 2.1 Å away from it, and two O have formed a bond of 1.36 Å.", "From its element at 0 K, whatever else that would form, it costs 3.37 eV less.", "With the Fermi level at the valence-band top, the formation energy is 1.04 eV at a charge of +3. By these runs that charge is never stable, and in a larger cell the defect may not keep it.", "F₂ and O₂ are taken as no richer than at 1000 K and 1 bar, and all else is at 0 K. With the Fermi level less than 0.01 eV above the valence-band top its energy is below zero, so it would form until it had pushed the Fermi level back.", "In such a compound of Ti, HSE06's gap may be too wide as well as too narrow, and the levels' depths err with it. The edges' error also passes into the formation energies of charged states, and of those with a shallow or localised carrier.", "The chemical potentials rest on energies at 0 K in r²SCAN, by our DFT code, of the elements, the host and any competing phases, each relaxed within its symmetry and searched for lower magnetic states in small cells. Those phases were picked from lists of known and predicted crystals by earlier calculations and learned potentials' estimates, so one may have been missed. Unmeasured cells that seem to be only the host with a little of the guest weren't counted.", "Between the charges +2 and +1 this F's Bader charge changes by only 0.01 e, so the carriers that make that difference probably lie mostly on the host's atoms.", "Between the charges +1 and −1 this F's Bader charge changes by only 0.03 e, so the carriers that make that difference probably lie mostly on the host's atoms.", "At a charge of +2 and +1 it has in effect taken one O's site in the first supercell, so the atom without a site is the host's."], "on HSE06": ["Our DFT code then relaxed the perfect cell and six of the defect's structures in HSE06, on the same lattice. The perfect cell's atoms moved by up to 0.04 Å, which gained 0.23 eV, and the defect's structures were given the same moves beforehand. The valence-band top and the gap of 4.16 eV are HSE06's by our DFT code for the crystal's own cell, whose atoms were relaxed likewise, but on a k-mesh and with its symmetry kept. That widened the gap by 0.20 eV.", "A charge of +3 isn't counted, since its last carriers may belong to the host, and stay near the defect only in so small a cell. But it may be a real state of the defect.", "At each structure's end our DFT code searched for a lower electronic state, with the net spin free. The atoms were held in that search, so it can miss a state that is lower only once they have moved. For the states that count it found none more than 0.03 eV lower.", "With r²SCAN, VASP also relaxed the states that are stable or nearly so in a larger supercell, of 130 atoms whose images lie 12.7 Å apart, and corrected them likewise. That changed their energies by +0.02 eV at +2, −0.05 eV at +1, +0.02 eV at 0 and +0.08 eV at −1. HSE06 wasn't run in that cell, and its energies at those charges are given the same changes. Any other charge takes the change of the nearest one that was repeated.", "As the Fermi level rises through the gap, the defect's charge seems to go from +3 to +2, then +1, then −1. (+3/+2) isn't settled, and came out 0.21 eV above the valence-band top and 3.95 eV below the conduction-band bottom. (+2/+1) lies 0.85 eV above the valence-band top and 3.31 eV below the conduction-band bottom. (+1/−1) lies 2.78 eV above the valence-band top and 1.38 eV below the conduction-band bottom. It takes more than one electron at once (negative U), and there the charge 0 lies 0.76 eV higher.", "Counting from the valence-band top, the study from r²SCAN's energies, in HSE06's gap of 3.96 eV on r²SCAN's structure, has (+2/+1) at 0.86 eV; (+1/−1) at 2.65 eV.", "At a charge of −1, it has 2 Ti at 2.13 to 2.24 Å, 3 O at 2.14 to 2.42 Å and 2 Ba at 2.39 to 2.42 Å, and one O atom has moved 1.1 Å away from it. At a charge of +1, it has 2 Ti at 2.08 to 2.36 Å, 1 O at 2.26 Å and 2 Ba at 2.63 to 2.68 Å, and one O atom has moved 1.9 Å away from it, and two O have formed a bond of 1.41 Å. At a charge of +2, with one unpaired electron and 82% of the atoms' spin on two O, it has 2 Ti at 2.10 to 2.33 Å, 1 O at 2.33 Å and 3 Ba at 2.68 to 3.03 Å, and one O atom has moved 2.1 Å away from it, and two O have formed a bond of 1.29 Å. At a charge of +3, it has 2 Ti at 2.04 to 2.51 Å, 1 O at 2.32 Å and 3 Ba at 2.62 to 2.97 Å, and one O atom has moved 2.0 Å away from it, and two O have formed a bond of 1.38 Å.", "The defect's own relaxation in HSE06 gained 1.08 eV at +3, 0.26 eV at +2, 0.10 eV at +1, 0.15 eV at 0 and 0.15 eV at −1.", "That near the valence-band top, and at so high a charge, (+3/+2) may not lie in the gap at all, given the error of the correction for the cell's size.", "In such a compound of Ti, HSE06's gap may be too wide as well as too narrow, and the levels' depths err with it.", "The search can miss holes that are trapped on separate anions, and the hybrid was given a further start for them only where its notes say so, on one choice of atoms. So a state with several holes may lie lower than any here, by some tenths of an eV or more, which would move or add levels on the valence band's side.", "At a charge of +3, +2 and +1 it has in effect taken one O's site in the first supercell, so the atom without a site is the host's."], "on DD-RSH-CAM": ["Our DFT code then relaxed the perfect cell and six of the defect's structures in DD-RSH-CAM, on the same lattice. The perfect cell's atoms moved by up to 0.04 Å, which gained 0.33 eV, and the defect's structures were given the same moves beforehand. The valence-band top and the gap of 5.19 eV are DD-RSH-CAM's by our DFT code for the crystal's own cell, whose atoms were relaxed likewise, but on a k-mesh and with its symmetry kept. That widened the gap by 0.26 eV. DD-RSH-CAM's share of exact exchange falls from 100% at short range to 19% at long range, which is the inverse of the crystal's electronic permittivity, and is half way between at 0.3 Å. Where a band edge is made of d levels whose shell isn't full, DD-RSH-CAM's gap can be far too wide: by 1 to 3 eV in the monoxides from MnO to NiO (Liu et al., 2020, J. Phys.: Condens. Matter 32, 015502). In our tests it is 0.7 eV too wide in TiO₂, whose shell is empty, and in LiCoO₂, whose cobalt has no moment, it is 6.5 eV where HSE06 gives 4.2.", "A charge of +3 isn't counted, since its last carriers may belong to the host, and stay near the defect only in so small a cell. But it may be a real state of the defect.", "At each structure's end our DFT code searched for a lower electronic state, with the net spin free. The atoms were held in that search, so it can miss a state that is lower only once they have moved. For the states that count it found none more than 0.03 eV lower.", "With r²SCAN, VASP also relaxed the states that are stable or nearly so in a larger supercell, of 130 atoms whose images lie 12.7 Å apart, and corrected them likewise. That changed their energies by +0.02 eV at +2, −0.05 eV at +1, +0.02 eV at 0 and +0.08 eV at −1. DD-RSH-CAM wasn't run in that cell, and its energies at those charges are given the same changes. Any other charge takes the change of the nearest one that was repeated.", "As the Fermi level rises through the gap, the defect's charge seems to go from +3 to +2, then +1, then −1. (+3/+2) isn't settled, and came out 0.76 eV above the valence-band top and 4.43 eV below the conduction-band bottom. (+2/+1) lies 1.48 eV above the valence-band top and 3.71 eV below the conduction-band bottom. (+1/−1) lies 3.45 eV above the valence-band top and 1.74 eV below the conduction-band bottom. It takes more than one electron at once (negative U), and there the charge 0 lies 0.43 eV higher.", "Counting from the valence-band top, the study from r²SCAN's energies, in HSE06's gap of 4.0 eV, has (+2/+1) at 0.86 eV; (+1/−1) at 2.65 eV. That puts (+2/+1) 3.10 eV and (+1/−1) 1.30 eV below HSE06's conduction-band bottom.", "At a charge of −1, it has 2 Ti at 2.10 to 2.26 Å, 3 O at 2.14 to 2.44 Å and 2 Ba at 2.39 to 2.42 Å, and one O atom has moved 1.1 Å away from it. At a charge of +1, it has 2 Ti at 2.05 to 2.40 Å, 1 O at 2.27 Å and 2 Ba at 2.65 to 2.69 Å, and one O atom has moved 1.9 Å away from it, and two O have formed a bond of 1.40 Å. At a charge of +2, with one unpaired electron and 86% of the atoms' spin on two O, it has 2 Ti at 2.09 to 2.36 Å, 1 O at 2.32 Å and 3 Ba at 2.68 to 3.04 Å, and one O atom has moved 2.1 Å away from it, and two O have formed a bond of 1.28 Å. At a charge of +3, it has 2 Ti at 2.01 to 2.58 Å, 1 O at 2.32 Å and 2 Ba at 2.63 to 2.75 Å, and one O atom has moved 2.0 Å away from it, and two O have formed a bond of 1.36 Å.", "The defect's own relaxation in DD-RSH-CAM gained 1.69 eV at +3, 0.39 eV at +2, 0.15 eV at +1, 0.47 eV at 0 and 0.24 eV at −1.", "The following capture's numbers are only for information, and aren't settled, since one of its two states isn't counted as stable. At a charge of −1 the defect can capture a hole from the valence-band top, which frees 3.02 eV. The atoms then move, by 11.4 amu^½ Å in mass-weighted distance, and give 2.50 eV to phonons, so the emission peaks at 0.51 eV. Of that relaxation, 0.31 eV is the correction for the cell's size, mostly for the ions' polarisation beyond it. The motion and its forces are only those within the cell. Any error in DD-RSH-CAM's gap passes into these energies. So this capture's relaxation may include a step from one well to another, which one pair of parabolas doesn't describe, and no phonon energy, Huang–Rhys factor, barrier or width is given. The two charges' structures weren't found in matching places and orientations, and copies that are alike in the crystal can differ in energy in this supercell at its one k-point. So the final state was relaxed again from its copy nearest the initial structure, and ended 0.28 eV higher. The forces lead towards that copy, so the relaxation and distance above are to it. This capture is at the level (0/−1), 3.02 eV above the valence-band top and 2.18 eV below the conduction-band bottom. That isn't among the levels above, since the state at a charge of 0 misses being stable by 0.43 eV where it comes nearest. In that state, with one unpaired electron and 82% of the atoms' spin on one Ti, it has 2 Ti at 2.06 to 2.34 Å, 1 O at 2.30 Å and 2 Ba at 2.67 to 2.74 Å, and one O atom has moved 2.0 Å away from it, and two O have formed a bond of 1.40 Å.", "The search can miss holes that are trapped on separate anions, and the hybrid was given a further start for them only where its notes say so, on one choice of atoms. So a state with several holes may lie lower than any here, by some tenths of an eV or more, which would move or add levels on the valence band's side.", "At a charge of +3, +2 and +1 it has in effect taken one O's site in the first supercell, so the atom without a site is the host's."]}, "run_times": ["HSE06 single point, with a search for lower states, in our DFT code (60 atoms): 258 s on 8 vCPUs (AMD EPYC).", "HSE06 relaxation, with a search for lower states, in our DFT code, 8 runs (60 to 61 atoms): 246 to 2,952 s each on 8 vCPUs (AMD EPYC, Intel Xeon).", "HSE06 band edges of the host in our DFT code (5 atoms): 7 s on 16 vCPUs (AMD EPYC).", "HSE06 relaxation of the host's own cell in our DFT code (5 atoms): 13 s on 8 vCPUs (AMD EPYC).", "HSE06 band edges of the host in our DFT code (5 atoms): 16 s on 8 vCPUs (Intel Xeon).", "DD-RSH-CAM single point, with a search for lower states, in our DFT code, 2 runs (60 to 61 atoms): 510 to 779 s each on 8 vCPUs (AMD EPYC).", "DD-RSH-CAM relaxation, with a search for lower states, in our DFT code, 9 runs (60 to 61 atoms): 744 to 6,646 s each on 8 vCPUs (AMD EPYC, Intel Xeon).", "DD-RSH-CAM band edges of the host in our DFT code (5 atoms): 13 s on 16 vCPUs (AMD EPYC).", "DD-RSH-CAM relaxation of the host's own cell in our DFT code (5 atoms): 23 s on 8 vCPUs (AMD EPYC).", "DD-RSH-CAM band edges of the host in our DFT code (5 atoms): 83 s on 8 vCPUs (Intel Xeon).", "HSE06 single point of a reference in our DFT code (2 atoms): 5 s on 8 vCPUs (AMD EPYC).", "r²SCAN single point, with a search for lower states, in our DFT code, 4 runs (60 to 61 atoms): 52 to 94 s each on 8 vCPUs (AMD EPYC, Intel Xeon).", "r²SCAN single point of a reference in our DFT code (2 atoms): 5 s on 8 vCPUs (AMD EPYC).", "G₀W₀ of the host in our DFT code (5 atoms): 8 s on 16 vCPUs (Intel Xeon).", "G₀W₀ of a doped supercell in our DFT code (61 atoms): 74 s on 16 vCPUs (Intel Xeon)."]}